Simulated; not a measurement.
{"formula": "YMg3Pt2", "space_group": "C2/m", "property": "electric field gradients and quadrupole couplings", "method": {"name": "r²SCAN", "program": "dft", "known_error": "These runs use's own PAW data, which differ from the ground state's."}, "notes": ["The gradients are for atoms at rest. Vzz is the tensor's principal value of largest size. A coupling is the size of eQVzz/h, for the isotope's tabulated quadrupole moment Q (Stone, IAEA, INDC(NDS)-0833, 2021). A site's number counts its element's sites in the structure's order.", "Spin–orbit coupling is left out, which can move the gradients at and beside Pt. In our tests it moved some heavy elements' by next to nothing, and Bi's in Bi₂Se₃ by over half."], "caution": "Some of these results are doubtful; see the notes after them.", "values": {"sites": {"Y": {"Vzz_1e21_V_per_m2": 9.8, "asymmetry": 0.18}, "Mg1": {"Vzz_1e21_V_per_m2": 1.14, "asymmetry": 0.3, "isotope": "25Mg", "quadrupole_coupling_size_MHz": 5.47, "highest_NQR_line_MHz": 1.61}, "Mg2": {"Vzz_1e21_V_per_m2": -0.76, "asymmetry": 0.3, "isotope": "25Mg", "quadrupole_coupling_size_MHz": 3.66, "highest_NQR_line_MHz": 1.08}, "Mg3": {"Vzz_1e21_V_per_m2": -2.04, "asymmetry": 0.95, "isotope": "25Mg", "quadrupole_coupling_size_MHz": 9.8, "highest_NQR_line_MHz": 2.61}, "Pt1": {"Vzz_1e21_V_per_m2": -7.73, "asymmetry": 0.04, "Vzz_axis": "towards a neighbouring Mg"}, "Pt2": {"Vzz_1e21_V_per_m2": -22.2, "asymmetry": 0.04, "Vzz_axis": "at 54° to its shortest bond (to Mg)"}}}, "structure": {"cell": {"a": 16.174, "b": 4.006, "c": 8.902, "beta": 121.09}, "sites": [["Y", "4i", 0.1288, 0, 0.1504], ["Mg", "4i", 0.0269, 0, 0.6831], ["Mg", "4i", 0.3226, 0, 0.1076], ["Mg", "4i", 0.349, 0, 0.5098], ["Pt", "4i", 0.2132, 0, 0.7318], ["Pt", "4i", 0.4987, 0, 0.1526]], "relaxed_in": "r²SCAN", "starting_structure": "a calculated one from the Alexandria database"}, "ground_state": {"method": "r²SCAN", "program": "dft", "energy_above_hull_meV_per_atom": 74, "magnetic_order": "none"}, "notes_on_the_results": {"notes": ["At Pt1, a coarser mesh of k-points changes the gradient by 5%.", "By Löwdin's projections in the DFT code, Pt1's d orbitals hold 9.40 electrons, and dxy + dx²−y² − (dxz + dyz)/2 − dz² is −0.02, with z along the axis of Vzz; Pt2's d orbitals hold 9.33 electrons, and dxy + dx²−y² − (dxz + dyz)/2 − dz² is −0.01, with z along the axis of Vzz. These counts move charge from anions to cations, so they compare only between sites with like neighbours, and to about 0.03 electron. A positive imbalance makes Vzz more positive, but uneven p orbitals, which aren't counted, often outweigh it.", "The gradient at Pt1 and Pt2 is what is left of large parts that cancel.", "At Y, Mg1, Mg2 and Mg3, a coarser mesh of k-points may change the gradient by up to a quarter, or by 0.04 × 10²¹ V/m² where it is small.", "We haven't compared a gradient at Pt1 and Pt2 with measurement, so the known error doesn't cover it.", "Where the asymmetry is near 1, Vzz's sign and axis say little.", "The remaining notes are on the crystal's structure and ground state.", "Another structure of this formula, one built by analogy with a form of Tm₃YPt₂, in space group Pmc2_1, lies 72 meV per atom below the crystal."]}, "run_times": {"this_property": ["r²SCAN single point with electric field gradients (12 atoms, 882 k-points): 64 s on 16 vCPUs (Intel Xeon).", "r²SCAN single point with electric field gradients on a coarser k-mesh as a check (12 atoms, 360 k-points): 82 s on 4 vCPUs (Intel Xeon).", "r²SCAN single point (12 atoms, 360 k-points): 26 s on 16 vCPUs (Intel Xeon).", "Together these used 29 vCPU-minutes."]}}